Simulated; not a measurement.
{"formula": "RbScAs2O7", "space_group": "P2_1/c", "property": "effective masses", "method": {"name": "r²SCAN without spin–orbit coupling or phonons, as the bare bands' conductivity masses, averaged over each edge's carriers at 300 K", "program": "The DFT code and BoltzTraP2 26.3.1", "known_error": "We have no test on bands as narrow as its holes', whose masses depend strongly on the functional, and whose real carriers often hop as small polarons, while in our tests the electrons' masses of 12 semiconductors were 8% off HSE06's."}, "notes": ["A carrier's mass is the harmonic mean over directions.", "The distance to the next band is the least at one k-point, among the states within 0.1 eV of the edge.", "Coordinates of k are in the reciprocal axes of the conventional cell.", "The remaining notes are on the crystal's structure and ground state.", "The gap in r²SCAN is typically 20 to 30% too narrow, by our tests."], "structure": {"cell": {"a": 7.838, "b": 10.666, "c": 8.811, "beta": 106.53}, "sites": [["Rb", "4e", 0.1701, 0.1781, 0.0502], ["Sc", "4e", 0.2353, 0.5991, 0.2654], ["As", "4e", 0.1375, 0.5931, 0.8355], ["As", "4e", 0.4422, 0.6383, 0.6922], ["O", "4e", 0.0007, 0.0114, 0.2221], ["O", "4e", 0.086, 0.7353, 0.756], ["O", "4e", 0.1464, 0.5887, 0.0244], ["O", "4e", 0.3074, 0.6087, 0.5127], ["O", "4e", 0.3507, 0.5521, 0.8221], ["O", "4e", 0.3534, 0.0808, 0.7782], ["O", "4e", 0.4523, 0.7124, 0.2523]], "relaxed_in": "r²SCAN", "starting_structure": "a measured one from the Crystallography Open Database"}, "values": {"electron_mass_mₑ": 0.62, "electron_masses_by_direction_mₑ": {"along c": 0.56, "normal to the bc plane": 0.63, "along b": 0.66}, "electron_density_of_states_mass_mₑ": 0.6, "effective_density_of_conduction_states_at_300_K_per_cm3": 1.2e+19, "conduction_bottom_at": "Γ", "distance_to_the_next_conduction_band_eV": 0.49, "hole_mass_mₑ": 5.8, "hole_masses_by_direction_mₑ": {"normal to the ab plane": 3.0, "along b": 8.6, "along a": 15}, "hole_density_of_states_mass_mₑ": 5.8, "effective_density_of_valence_states_at_300_K_per_cm3": 3.5e+20, "valence_top_at": "zone-boundary point k = (0.5, 0, 0)", "distance_to_the_next_valence_band_eV": 0.0}, "ground_state": {"method": "r²SCAN", "program": "dft", "energy_above_hull_meV_per_atom": 0, "magnetic_order": "none"}, "run_times": {"this_property": ["r²SCAN single point with band energies, 5 runs (44 atoms, 16 k-points): from 17 s (bands at 26 k-points) to 2.2 min (bands at 320 k-points) on 16 vCPUs (AMD EPYC), summing to 6.8 min.", "BoltzTraP2, band interpolation and Boltzmann transport (44 atoms, 12 bands, 427 irreducible k-points): 5 s on 4 vCPUs (AMD EPYC).", "Together these used 1.8 vCPU-hours."]}}